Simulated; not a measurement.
{"formula": "Sr6Au5", "space_group": "Immm", "property": "optical response and colour of a metal", "method": {"name": "r²SCAN", "program": "dft", "known_error": "In our tests on 21 metals, its reflectance near 633 nm missed the measured one by 4 percentage points in the median, but by 19 to 28 in copper, TiN and AuAl₂, and in an earlier test by 38 in VN."}, "notes": ["The spectrum is that of independent particles, without local fields or spin–orbit coupling. The free electrons' damping isn't calculated, but taken as 0.1 eV. The transitions between bands are smeared by 0.1 eV, and their lifetimes, which would smooth peaks and dips, are left out.", "A reflectance is a flat surface's at normal incidence, and the colour is that of its mirror reflection in daylight. They and ε are means over polarisations. The film is free-standing and has that mean ε, and the sunlight is AM1.5G. The sphere is far smaller than the wavelength, and a value for a range is a mean over photon energy. The dip is the lowest clear local minimum from 390 to 750 nm, and its place is only rough.", "r²SCAN puts the filled d bands of Au too high, so any transitions from them begin too low, in a true metal by some tenths of an eV.", "The lowest plasmon is taken as the first energy at which ε₁ rises through zero with an ε₂ under 2, or under 5 if that zero is sharp. The strongest peak of energy loss can lie far higher. Over 8 eV ε₁ often grazes zero, so the plasmon can be many eV wide, and another zero could have counted. Its energy hasn't been tested against measurement."], "values": {"unscreened_plasma_energy_of_free_electrons_eV": 3.4, "least_unscreened_plasma_energy_over_polarisations_eV": 2.9, "polarisation_of_plasmon_and_onset": "along b", "lowest_plasmon_eV": 9.75, "interband_onset_eV": null, "reflectance_percent": {"450 nm": 22, "550 nm": 59, "633 nm": 68, "650 nm": 70}, "permittivity_at_633_nm": {"ε1": -6.5, "ε2": 4.6}, "dip_in_reflectance": {"wavelength_nm": 440, "reflectance_percent": 22}, "interband_ε2": {"0.5 eV": 82, "0.75 eV": 35, "1 eV": 22, "1.25 eV": 14, "1.5 eV": 9.3, "2 eV": 4.3, "3 eV": 4.0, "5 eV": 4.9}, "plasmonic_quality_−ε1/ε2_at_633_nm": 1.4, "colour_CIELAB": {"L*": 80, "a*": -3, "b*": 39, "C*": 39}, "sunlight_absorbed_by_an_opaque_piece_percent": 36, "daylight_through_a_10_nm_film_percent": 65, "width_of_hyperbolic_range_eV": 0.0, "absorption_of_a_small_sphere_in_water_um2_per_um3": {"400 to 700 nm": 45, "700 to 1350 nm": 6.7}, "mean_interband_ε2_from_800_to_2500_nm": 27}, "structure": {"cell": {"a": 5.365, "b": 7.631, "c": 16.172}, "sites": [["Sr", "4g", 0, 0.2449, 0], ["Sr", "8l", 0, 0.2527, 0.3316], ["Au", "2b", 0, 0.5, 0.5], ["Au", "4i", 0, 0, 0.1671], ["Au", "4j", 0.5, 0, 0.3372]], "relaxed_in": "r²SCAN", "starting_structure": "a calculated one from the Alexandria database"}, "ground_state": {"method": "r²SCAN", "program": "dft", "energy_above_hull_meV_per_atom": 62, "magnetic_order": "none"}, "notes_on_the_results": {"notes": ["The free electrons' plasma energy is 3.40 eV (2.9 along a, 4.0 along b and 3.2 along c). The plasmon is given for light polarised along b, where the crystal conducts best. That polarisation's ε₁ first rises through zero at 2.65 eV, but with an ε₂ of 2.8 that is too damped to count as a plasmon. With such a loss a zero counts only if its width is under a fifth of its energy, and this one's width is 0.62 eV. The lowest zero that is sharp, or has little loss, is the plasmon at 9.75 eV.", "Up to 8 eV, the mean ε₂ of the transitions between bands has local peaks of 5.7 at 3.4 eV and 5.0 at 5.1 eV. For light polarised along b, the ε₂ of the transitions between bands is already over 1 at 0.3 eV, the lowest energy that is looked at, so no onset is given. A clear window, in which it stays under 1 just above the plasmon, is looked for only where the plasmon lies under 5 eV.", "At 633 nm, depending on the polarisation, it reflects 72% along a, 64% along b and 68% along c, a contrast of 7 points by the unrounded values.", "Between 0.5 and 5 eV, a small sphere of it in water absorbs with its most prominent peak at 2.37 eV, where its cross-section for each volume is 79 μm² per μm³ and ε is −3.3 + 3.1i for the polarisation that absorbs most. The sphere's plasmon needs ε₁ near −3.5 and a small ε₂.", "From 3.47 eV to 3.76 eV, ε₁ is negative for one polarisation and positive for another, and that is the widest of several such stretches. But to count as hyperbolic it has to be larger in size than ε₂ in both, and no such range is 0.05 eV wide. Within that stretch it comes nearest at 3.56 eV, where ε is 0.13 + 5.6i along a, −0.21 + 5.2i along b and 0.63 + 5.0i along c."]}, "run_times": {"this_property": ["r²SCAN single point with independent-particle optics (11 atoms, 200 k-points, 100-point k-mesh for the optics, 201 bands, k·p interpolation between the k-points): 4.0 min on 4 vCPUs (Intel Xeon)."]}}